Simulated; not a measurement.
{"reaction": "[Cr(H₂O)₆]³⁺ + C₆H₄N₃⁻ ⇌ [Cr(C₆H₅N₃)(OH)(H₂O)₄]²⁺ + H₂O", "what": "Binding of C₆H₄N₃⁻, to give Cr(III) with 1 × benzotriazole, at a net charge of +2", "ligand": {"name": "benzotriazole", "as_a_neutral_molecule": "C₆H₅N₃", "SMILES_without_its_movable_protons,_and_with_its_donors_numbered": "c12ccccc1[n-:1][n:2][n:3]2"}, "about": "An equilibrium in water at 25 °C and infinite dilution, of the sort that decides what wet etches, cleans and polishes dissolve and keep in solution. A complex here has one central atom, and is given in its lowest form found, with whatever number of bound waters that has. Ions and ligands are crossed to fill series, so many of these species would really precipitate, polymerise or react further, or form too slowly to be seen, and none of that is considered.", "series": ["Binding of C₆H₄N₃⁻, to give M(III) with 1 × benzotriazole, at a net charge of +2", "Binding of L, with a charge of −1, to give Cr(III) with 1 × L, at a net charge of +2", "Binding of C₆H₄N₃⁻, to give Cr(III) with n × benzotriazole, at a net charge of +3 − n"], "method": {"solvent": "There are two models of the water, both inside a continuum. The fuller one gives each solute 12 explicit outer waters, beyond any that are bound to its centre. The other has no outer waters. The continuum has no hydrogen bonds, and hydrates small or highly charged ions too weakly, so without outer waters a reaction that neutralises charge is often too favourable by many powers of ten.", "structures": "The learned potential OrbMol-v2, with a cheap continuum and corrections from DFT, searched the number of bound waters, the donors, the protons' places, the shape and the conformation. The lowest forms were then relaxed in B3LYP-D4 by PySCF, in C-PCM water with SMD's radii, with def2-SVP on H to F, def2-TZVP on heavier atoms (less the main groups' f functions), and diffuse functions on N, chalcogens and halogens. They were ranked by their free energy in ωB97M-V, the main method, less 8 kJ/mol for each bound water, which is our estimate of its gain from outer waters. The lowest was given outer waters, as were any close second and any likely form with one or two more bound waters, which may last only among outer ones. The lowest of those was then taken, by that method and the potential's vibrations, or by DFT's own where those were in doubt. It's used in every method. The model with no outer waters uses the form from which that cluster was begun, which needn't be its own lowest. Except under its clusters, a species is described below as it is with no outer waters.", "outer_waters": "The learned potential searched about 250 arrangements of the outer waters on that form, and B3LYP-D4 relaxed the whole of the likeliest cluster in which the solute keeps its protons and ligands. Its vibrations are from one-sided differences of DFT's forces, less the potential's estimate of their anharmonic error. A solute X has the chemical potential of X(H₂O)₁₂, less that of (H₂O)₁₂ at a twelfth of the liquid's concentration. One minimum so stands for the liquid's many arrangements. Bound waters may come off as it relaxes, which leaves more than 12 outer ones, and those further ones are subtracted at water's own chemical potential. The solute's conformation isn't searched again among the waters, so it may keep an inner hydrogen bond that they would really open. A free ligand, or an ion with only water's ligands, usually has the mean of two or three independent searches. Any CCSD(T) value with outer waters is ωB97M-V's, plus what CCSD(T) changes in the reaction without them, in which each proton is for this counted as H₃O⁺ less H₂O. There is none if a species has another form among the waters.", "free_energies": "All methods share the terms for nuclear motion: a rigid rotor with B3LYP-D4's unscaled harmonic vibrations, from differences of its forces, with Grimme's free-rotor entropy for modes under about 100 cm⁻¹. Small imaginary wavenumbers, which waters' nearly free turns often give, count as real. The terms include the spin's multiplicity and the symmetry number, which for a complex and its clusters is that of its donors on the nearest ideal polyhedron, halved if it's chiral and its ligand isn't. A linear complex has the whole molecule's, if that is larger. Other forms, conformers and orbital degeneracy aren't counted. Solutes are at 1 mol/L, and water is the pure liquid.", "energies": "Final energies are single points by PySCF, in the def2-TZVPD basis with density fitting, in SMD's continuum of water at 25 °C, with SMD18's radii for Br and I and at least 2 Å for each metal. Elements past Kr have def2's scalar-relativistic core potentials, and there is no other relativity, no spin–orbit coupling and no counterpoise correction. The second continuum is C-PCM, with 1.2 times the van der Waals radii (1.32 Å for H, and at least 2.4 Å for metals) and no surface tensions. The values in a vacuum are on the same structures. There most ions with two or more negative charges don't bind their last electrons, which only the basis holds in. Open shells are unrestricted. Several fillings of the centre's open shell were tried where its levels lie close.", "water": "With outer waters, a water molecule's chemical potential is the step from (H₂O)₁₂ to (H₂O)₁₃, by the means of about 16 searches of each. Without them, it's that of one molecule in the continuum, at 55.34 mol/L.", "properties": "Charges, spins and Wiberg's bond orders are of ωB97M-V's orbitals in SMD, in intrinsic atomic orbitals that are built on the free atoms' Hartree–Fock orbitals. The frontier levels are that calculation's too, where the lowest empty one is often a diffuse state, and the dipole is about the centre of mass.", "tests": "Of 464 species that were searched again with twice the starts, 13 came out over 14 kJ/mol lower with outer waters, which is 2.5 powers of ten in a constant, and 13 as much higher. The largest fall was 25 kJ/mol. Of 925 searches of outer waters on ions that had several, 1 ended over 25 kJ/mol above their middle one, or the lower of two. Such a stray is left out, but wouldn't be noticed in a complex with a ligand, which nearly always has only one. In 189 reactions with no outer waters, ωB97M-V/def2-QZVPPD was 2.9 kJ/mol from the main method on average (4.2% of their free energies' mean size). In 189 reactions with no outer waters, ωB97M-V by Psi4 was 0.9 kJ/mol from the main method on average (1.3% of their free energies' mean size).", "runs": "The runs below include those on rival forms, whose warnings needn't apply to the forms that are used."}, "results": [{"model": "with 12 outer waters", "equation": "[Cr(H₂O)₆]³⁺ + C₆H₄N₃⁻ ⇌ [Cr(C₆H₅N₃)(OH)(H₂O)₄]²⁺ + H₂O", "known_error": "Against 553 binding constants that were measured, or follow from measured constants, ωB97M-V's values with 12 outer waters were 2.5 powers of ten off on average (50% of their mean size), with a mean error of +1.8. The other methods' average misses were: PBE0-D3(BJ) 3.3, r²SCAN-D4 2.9, CCSD(T) 2.5 (on 131). Between like-charged cases that differ only in the ion or the ligand, the 2741 changes were off by 67% of their measured mean size, and 92% of the 1754 of a power of ten or more had the right sign. Within one oxidation state, the 2708 changes were off by 67% of their measured mean size, and 92% of the 1736 of a power of ten or more had the right sign. The check of ωB97M-V, whose marks were 2 powers of ten, 50% and 85%, was missed. For the 270 with a ligand that we class, like this one, as binding by one donor, the mean error was +0.3, with a standard deviation of 1.9. For the 51 with this case's charges, the mean error was +0.3, with a standard deviation of 2.1. For the 16 with this ion, the mean error was +0.8, with a standard deviation of 3.0. Too few have this ligand to give an error for those.", "scatter": "Independent searches of one solute's outer waters scatter by about 6 kJ/mol, which here is a standard deviation of about 1.3 in the value.", "log₁₀ K of binding": {"ωB97M-V": 6.4, "PBE0-D3(BJ)": 5.6, "r²SCAN-D4": 5.4}, "agreement": "The 3 methods agree in sign, and span 1.0, or 16% of ωB97M-V's value. They share the structures and the model of the water, whose errors aren't in that spread."}, {"model": "with no outer waters", "equation": "[Cr(H₂O)₆]³⁺ + C₆H₄N₃⁻ ⇌ [Cr(C₆H₅N₃)(OH)(H₂O)₄]²⁺ + H₂O", "known_error": "Against 553 binding constants that were measured, or follow from measured constants, ωB97M-V's values with no outer waters were 9.3 powers of ten off on average (185% of their mean size), with a mean error of +9.3. The other methods' average misses were: PBE0-D3(BJ) 10.0, r²SCAN-D4 10.1, LC-ωPBE-D3(BJ) 10.4, CCSD(T) 9.1 (on 188). Between like-charged cases that differ only in the ion or the ligand, the 2741 changes were off by 121% of their measured mean size, and 93% of the 1754 of a power of ten or more had the right sign. Within one oxidation state, the 2708 changes were off by 120% of their measured mean size, and 93% of the 1736 of a power of ten or more had the right sign. The check of ωB97M-V, whose marks were 2 powers of ten, 50% and 85%, was missed. For the 270 with a ligand that we class, like this one, as binding by one donor, the mean error was +6.9, with a standard deviation of 5.1. For the 51 with this case's charges, the mean error was +10.5, with a standard deviation of 5.4. For the 16 with this ion, the mean error was +14.1, with a standard deviation of 9.2. Too few have this ligand to give an error for those.", "log₁₀ K of binding": {"ωB97M-V": 17.3, "PBE0-D3(BJ)": 18.6, "r²SCAN-D4": 18.7, "LC-ωPBE-D3(BJ)": 19.7}, "agreement": "The 4 methods agree in sign, and span 2.4, or 14% of ωB97M-V's value. They share the structures and the model of the water, whose errors aren't in that spread.", "in_another_continuum": {"ωB97M-V in C-PCM": 26.0}}], "free_energy's_parts_kJ_per_mol": {"ωB97M-V energy in a vacuum": -1457.8, "ωB97M-V SMD solvation": 1344.8, "B3LYP-D4 nuclear motion, with spin and symmetry": 14.3, "total with no outer waters": -98.7, "ωB97M-V change to the model with outer waters": 62.1, "total with 12 outer waters": -36.7}, "species": [{"species": "[Cr(H₂O)₆]³⁺", "spin": "quartet", "spins_tried": ["quartet"], "ωB97M-V_⟨S²⟩": 3.763, "coordination_number": 6, "shape": "octahedral", "bonds_to_the_centre": [{"donor": "H₂O", "B3LYP-D4_lengths_Å": [1.988, 1.991, 1.991, 1.993, 1.995, 1.996], "ωB97M-V_bond_orders": [0.37, 0.37, 0.37, 0.37, 0.36, 0.36]}], "ωB97M-V_charges_e": {"Cr": 1.64, "H₂O, on average": 0.23}, "ωB97M-V_spin_on_the_centre": 2.94, "most_positive_proton": {"on": "O", "ωB97M-V_charge_e": 0.457, "B3LYP-D4_bond_length_Å": 0.974}, "ωB97M-V_levels_eV": {"highest filled": -12.449, "lowest empty": -0.584}, "ωB97M-V_dipole_D": 4.31, "ωB97M-V_SMD_solvation_energy_kJ_per_mol": -1988.0, "B3LYP-D4_zero_point_energy_kJ_per_mol": 400.4, "symmetry_number": 24, "searched": {"relaxations by the learned potential": 264, "constitutions ranked by DFT": 5, "forms that DFT began to relax": 3}, "its_clusters_with_outer_waters": [{"hydrogen_bonds_given_to_the_outer_waters": 12, "hydrogen_bonds_taken_from_them": 3, "ωB97M-V_charge_on_them_e": 1.01, "B3LYP-D4_bonds_to_the_centre_Å": {"H₂O": [1.98, 1.987, 1.99, 2.017, 2.017, 2.024]}, "ωB97M-V_chemical_potential_less_that_with_no_outer_waters_kJ_per_mol": -96.3}, {"hydrogen_bonds_given_to_the_outer_waters": 12, "hydrogen_bonds_taken_from_them": 2, "ωB97M-V_charge_on_them_e": 1.02, "B3LYP-D4_bonds_to_the_centre_Å": {"H₂O": [1.986, 1.995, 1.997, 2.0, 2.007, 2.009]}, "ωB97M-V_chemical_potential_less_that_with_no_outer_waters_kJ_per_mol": -104.4}, {"hydrogen_bonds_given_to_the_outer_waters": 12, "hydrogen_bonds_taken_from_them": 2, "ωB97M-V_charge_on_them_e": 1.03, "B3LYP-D4_bonds_to_the_centre_Å": {"H₂O": [1.986, 1.988, 1.999, 2.001, 2.006, 2.012]}, "ωB97M-V_chemical_potential_less_that_with_no_outer_waters_kJ_per_mol": -103.5}]}, {"species": "C₆H₄N₃⁻", "spin": "singlet", "ωB97M-V_most_negative_donor's_charge_e": -0.39, "ωB97M-V_levels_eV": {"highest filled": -8.042, "lowest empty": 1.337}, "ωB97M-V_dipole_D": 9.48, "ωB97M-V_SMD_solvation_energy_kJ_per_mol": -246.2, "B3LYP-D4_zero_point_energy_kJ_per_mol": 244.1, "symmetry_number": 2, "searched": {"relaxations by the learned potential": 176, "constitutions ranked by DFT": 1, "forms that DFT began to relax": 2}, "its_clusters_with_outer_waters": [{"hydrogen_bonds_given_to_the_outer_waters": 0, "hydrogen_bonds_taken_from_them": 5, "ωB97M-V_charge_on_them_e": -0.36, "ωB97M-V_chemical_potential_less_that_with_no_outer_waters_kJ_per_mol": -1.6}, {"hydrogen_bonds_given_to_the_outer_waters": 0, "hydrogen_bonds_taken_from_them": 5, "ωB97M-V_charge_on_them_e": -0.35, "ωB97M-V_chemical_potential_less_that_with_no_outer_waters_kJ_per_mol": -9.4}, {"hydrogen_bonds_given_to_the_outer_waters": 0, "hydrogen_bonds_taken_from_them": 4, "ωB97M-V_charge_on_them_e": -0.36, "ωB97M-V_chemical_potential_less_that_with_no_outer_waters_kJ_per_mol": -2.5}]}, {"species": "[Cr(C₆H₅N₃)(OH)(H₂O)₄]²⁺", "spin": "quartet", "spins_tried": ["quartet"], "ωB97M-V_⟨S²⟩": 3.768, "coordination_number": 6, "shape": "octahedral", "opposite_each_other": ["H₂O and H₂O", "H₂O and OH", "H₂O and ring N (like atom 1) of C₆H₅N₃"], "bonds_to_the_centre": [{"donor": "ring N (like atom 1) of C₆H₅N₃", "B3LYP-D4_lengths_Å": [2.047], "ωB97M-V_bond_orders": [0.39]}, {"donor": "OH", "B3LYP-D4_lengths_Å": [1.854], "ωB97M-V_bond_orders": [0.71]}, {"donor": "H₂O", "B3LYP-D4_lengths_Å": [2.023, 2.025, 2.045, 2.083], "ωB97M-V_bond_orders": [0.33, 0.33, 0.3, 0.25]}], "ωB97M-V_charges_e": {"Cr": 1.53, "C₆H₅N₃": 0.27, "H₂O, on average": 0.18, "OH": -0.53}, "ωB97M-V_spin_on_the_centre": 2.91, "the_ligands'_movable_protons_are_on": {"ring N (like atom 1)": 1}, "most_positive_proton": {"on": "O", "ωB97M-V_charge_e": 0.447, "B3LYP-D4_bond_length_Å": 0.972}, "ωB97M-V_levels_eV": {"highest filled": -9.372, "lowest empty": -0.132}, "ωB97M-V_dipole_D": 16.51, "ωB97M-V_SMD_solvation_energy_kJ_per_mol": -858.5, "B3LYP-D4_zero_point_energy_kJ_per_mol": 585.9, "symmetry_number": 1, "searched": {"relaxations by the learned potential": 440, "constitutions ranked by DFT": 35, "forms that DFT began to relax": 11}, "B3LYP-D4_harmonic_wavenumbers_cm⁻¹": "21 59 84 110 133 139 146 153 158 169 178 183 200 207 217 224 228 236 271 314 363 385 407 423 444 449 456 467 475 489 551 579 606 650 662 664 688 698 710 721 772 794 798 801 885 917 990 1014 1032 1063 1130 1146 1198 1268 1312 1324 1360 1430 1432 1484 1544 1569 1580 1584 1589 1646 1679 3196 3207 3224 3243 3566 3718 3720 3722 3725 3780 3795 3796 3799 3802", "B3LYP-D4_atoms_Å": "Cr 0.000 0.000 0.000; C -3.385 1.927 1.709; C -4.518 2.754 1.654; C -4.815 3.286 0.410; C -4.021 3.011 -0.737; C -2.904 2.192 -0.681; C -2.593 1.644 0.577; N -1.584 0.812 1.011; N -1.709 0.587 2.289; N -2.770 1.239 2.718; H -5.120 2.961 2.540; H -5.684 3.939 0.302; H -4.304 3.461 -1.691; H -2.296 1.979 -1.559; O 0.449 1.828 -0.745; O -0.343 -1.808 0.842; O 1.709 -0.742 -0.845; O 1.171 0.485 1.652; O -1.078 -0.410 -1.451; H -0.603 -0.868 -2.162; H 0.371 1.935 -1.709; H -0.648 -2.509 0.241; H 2.003 -0.009 1.751; H 1.717 -1.693 -1.051; H -3.031 1.180 3.704; H 0.360 -2.191 1.394; H 1.298 2.223 -0.482; H 0.737 0.466 2.523; H 2.027 -0.287 -1.644", "its_clusters_with_outer_waters": [{"hydrogen_bonds_given_to_the_outer_waters": 10, "hydrogen_bonds_taken_from_them": 4, "ωB97M-V_charge_on_them_e": 0.52, "B3LYP-D4_bonds_to_the_centre_Å": {"ring N (like atom 1) of C₆H₅N₃": [2.05], "OH": [1.911], "H₂O": [2.011, 2.017, 2.037, 2.058]}, "ωB97M-V_chemical_potential_less_that_with_no_outer_waters_kJ_per_mol": -52.9}], "the_first_cluster's_B3LYP-D4_atoms_Å": "Cr 0.000 0.000 0.000; C -3.705 1.700 1.199; C -4.937 2.321 0.932; C -5.196 2.608 -0.399; C -4.269 2.292 -1.430; C -3.053 1.681 -1.166; C -2.779 1.387 0.183; N -1.711 0.785 0.809; N -1.929 0.725 2.094; N -3.106 1.261 2.345; H -5.643 2.557 1.729; H -6.138 3.089 -0.669; H -4.528 2.540 -2.462; H -2.347 1.437 -1.957; O 0.220 1.623 -1.178; O -0.062 -1.505 1.332; O 1.698 -0.833 -0.757; O 1.093 1.080 1.369; O -1.064 -0.925 -1.290; H -0.661 -1.787 -1.502; H 0.387 1.466 -2.150; H -0.914 -2.044 1.409; H 1.852 1.590 1.006; H 2.170 -1.441 -0.126; H -3.454 1.300 3.332; H 0.716 -2.127 1.256; H 0.984 2.180 -0.887; H 1.353 0.630 2.210; H 2.347 -0.268 -1.260; O -4.053 1.379 4.933; H -4.206 0.507 5.332; H -3.450 1.827 5.549; O -1.348 -0.289 -3.878; H -1.328 -1.146 -4.330; H -1.290 -0.506 -2.904; O -2.295 -2.846 1.545; H -2.754 -2.607 2.366; H -2.857 -2.483 0.810; O 3.458 -2.286 3.415; H 4.306 -1.819 3.382; H 2.786 -1.588 3.592; O 1.358 -0.468 3.562; H 0.637 -0.958 3.118; H 0.983 -0.138 4.394; O 2.624 2.554 -0.300; H 3.065 2.043 -1.016; H 3.027 3.435 -0.286; O 2.098 -4.956 -0.540; H 1.637 -4.403 -1.215; H 2.913 -5.256 -0.971; O -3.501 -1.801 -0.639; H -4.087 -1.047 -0.474; H -2.628 -1.398 -0.911; O 0.851 1.206 -3.742; H 0.079 0.614 -3.960; H 0.758 1.989 -4.306; O 3.166 0.757 -2.298; H 3.946 0.425 -2.766; H 2.464 0.893 -2.976; O 2.273 -2.704 0.994; H 2.344 -3.593 0.570; H 2.814 -2.681 1.820; O 0.757 -3.126 -2.132; H 0.815 -3.168 -3.099; H 1.237 -2.312 -1.877"}], "run_times": ["a search by a learned potential (OrbMol-v2, with a cheap continuum), with single points by B3LYP-D4 in C-PCM water in PySCF, 3 runs (3 to 19 atoms): 18 to 192 s each on 8 vCPUs (AMD EPYC).", "relaxation of the likeliest forms by B3LYP-D4 in C-PCM water, in PySCF (19 atoms): 407 s on 8 vCPUs (AMD EPYC).", "a search by a learned potential (OrbMol-v2, with a cheap continuum), with single points and forces by B3LYP-D4 in C-PCM water in PySCF (19 atoms): 285 s on 8 vCPUs (AMD EPYC).", "relaxation of the likeliest forms by B3LYP-D4 in C-PCM water, in PySCF, 2 runs (3 to 13 atoms): 17 to 59 s each on 4 vCPUs (AMD EPYC).", "vibrations by B3LYP-D4 in C-PCM water, in PySCF, 2 runs (3 to 13 atoms): 5 to 371 s each on 4 vCPUs (AMD EPYC).", "def2-TZVPD single points in PySCF, in four functionals in SMD water, and in ωB97M-V also in C-PCM and a vacuum, 5 runs (3 to 19 atoms): 11 to 579 s each on 4 vCPUs (AMD EPYC).", "vibrations by B3LYP-D4 in C-PCM water, in PySCF (19 atoms): 349 s on 16 vCPUs (AMD EPYC).", "a search of outer waters by a learned potential (OrbMol-v2, with a cheap continuum), 7 runs (49 to 65 atoms): 605 to 1,821 s each on 32 vCPUs (AMD EPYC, Intel Xeon).", "relaxation with outer waters by B3LYP-D4 in C-PCM water, in PySCF, 6 runs (49 to 55 atoms): 421 to 1,339 s each on 16 vCPUs (AMD EPYC, Intel Xeon).", "vibrations with outer waters by B3LYP-D4 in C-PCM water, in PySCF, 21 runs (49 to 65 atoms): 1,008 to 3,681 s each on 32 vCPUs (AMD EPYC, Intel Xeon).", "def2-TZVPD single points in PySCF, in three functionals in SMD water, 6 runs (49 to 55 atoms): 663 to 2,023 s each on 16 vCPUs (AMD EPYC, Intel Xeon).", "a search by a learned potential (OrbMol-v2, with a cheap continuum), with single points and forces by B3LYP-D4 in C-PCM water in PySCF, 2 runs (29 to 32 atoms): 1,006 to 1,213 s each on 16 vCPUs (AMD EPYC, Intel Xeon).", "relaxation of the likeliest forms by B3LYP-D4 in C-PCM water, in PySCF, 2 runs (29 atoms): 806 to 1,486 s each on 16 vCPUs (AMD EPYC, Intel Xeon).", "def2-TZVPD single points in PySCF, in four functionals in SMD water, and in ωB97M-V also in C-PCM and a vacuum, 5 runs (29 atoms): 1,365 to 1,836 s each on 8 vCPUs (AMD EPYC, Intel Xeon).", "vibrations by B3LYP-D4 in C-PCM water, in PySCF (29 atoms): 857 s on 32 vCPUs (AMD EPYC).", "relaxation with outer waters by B3LYP-D4 in C-PCM water, in PySCF (65 atoms): 1,470 s on 32 vCPUs (AMD EPYC).", "def2-TZVPD single points in PySCF, in three functionals in SMD water (65 atoms): 2,347 s on 32 vCPUs (AMD EPYC)."]}